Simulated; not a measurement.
{"formula": "Nb2Pd3S8", "space_group": "Pbam", "property": "band gap", "method": {"name": "HSE06, without phonons or spin–orbit coupling, but for the values that name the coupling", "program": "dft", "known_error": "In our tests on nine compounds of Pd, Pt or Ir without moments, none an oxide, fluoride or chloride, HSE06 missed the measured gap by 0.3 eV on average, either way."}, "notes": ["HSE06's band edges were sought on its k-mesh, at points where the ground state's bands lie at or near their edges, and where its own levels pointed to a narrower gap. So a place that symmetry doesn't fix is usually taken from those bands, and is only rough.", "Coordinates of k are in the reciprocal axes of the conventional cell."], "values": {"band_gap_eV": 1.24, "gap_type": "indirect", "valence_top_at": "zone-boundary point k = (0, 0.5, 0)", "conduction_bottom_at": "zone-boundary point k = (0, 0, 0.5)", "least_direct_gap_eV": 1.36, "least_direct_gap_at": "near k = (0.08, 0, 0)", "band_gap_with_spin_orbit_eV": 1.23}, "structure": {"cell": {"a": 10.626, "b": 14.711, "c": 3.462}, "sites": [["Pd", "2a", 0, 0, 0], ["Pd", "4g", 0.1389, 0.2751, 0], ["Nb", "4h", 0.1984, 0.8779, 0.5], ["S", "4g", 0.033, 0.8434, 0], ["S", "4g", 0.2204, -0.0008, 0], ["S", "4h", 0.0722, 0.373, 0.5], ["S", "4h", 0.2354, 0.7146, 0.5]], "relaxed_in": "r²SCAN", "starting_structure": "a calculated one from the Open Quantum Materials Database"}, "ground_state": {"method": "r²SCAN", "program": "dft", "energy_above_hull_meV_per_atom": 0, "band_gap_eV": 0.82, "magnetic_order": "none"}, "notes_on_the_results": {"notes": ["The gap with spin–orbit coupling is HSE06's, less the 0.01 eV that the coupling takes from the gap in r²SCAN on this structure."]}, "run_times": {"this_property": ["HSE06 single point with band energies (26 atoms, 32 k-points, bands at 8 k-points): 46 s on 32 vCPUs (AMD EPYC).", "HSE06 single point (26 atoms, 32 k-points): 35 s on 32 vCPUs (AMD EPYC).", "r²SCAN+SOC single point with band energies (26 atoms, 32 k-points, with a search for the band edges over many further k-points): 32 s on 16 vCPUs (AMD EPYC).", "Together these used 52 vCPU-minutes.", "Of these, the runs added for a study of the band edges with spin–orbit coupling (methods run: r²SCAN+SOC) used 8.5 vCPU-minutes.", "A calculation may also rest on runs that weren't added for it."]}}